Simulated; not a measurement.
{"formula": "Sr2Sc2O5", "space_group": "C2/m", "property": "pair of antisites", "of": {"defect": "Sc and Sr on each other's sites", "charge": 0}, "method": {"name": "r²SCAN supercell, relaxed in a fixed cell", "program": "dft", "known_error": "It wasn't checked against measurement; in our tests larger cells changed it by up to 0.52 eV, and may change it by more where the two atoms aren't neighbours or leave their sites."}, "notes": ["Only the neutral defect was calculated, though in a crystal with a gap a charged one may cost less.", "The remaining notes are on the crystal's structure and ground state.", "The gap in r²SCAN is typically 20 to 30% too narrow, by our tests."], "caution": "Some of these results are doubtful; see the notes after them.", "structure": {"cell": {"a": 11.486, "b": 4.15, "c": 6.101, "beta": 114.1}, "sites": [["Sr", "4i", 0.3861, 0, 0.6888], ["Sc", "4i", 0.1429, 0, 0.8654], ["O", "2a", 0, 0, 0], ["O", "4i", 0.1483, 0, 0.5502], ["O", "4i", 0.3387, 0, 0.0712]], "relaxed_in": "r²SCAN", "starting_structure": "a calculated one from the Alexandria database"}, "values": {"energy_to_exchange_two_nearby_atoms_eV": null}, "ground_state": {"method": "r²SCAN", "program": "dft", "energy_above_hull_meV_per_atom": 92, "magnetic_order": "none"}, "notes_on_the_results": {"notes": ["Another defect let the crystal relax to a form that is 4 meV per atom lower, so the crystal is unstable at 0 K, and these numbers are for the undistorted form.", "Its energy isn't settled. Of the 23 atoms over 5.1 Å away, it moves 2 by more than the 0.5 Å that is allowed. The largest such move is O's 0.90 Å, so the supercell may be too small for it, or the crystal unstable. In a supercell of 72 atoms that repeats every 10.3 Å, the calculation gave 1.15 eV for the exchange of Sc–Sr (3.86 Å). The swap is set against the supercell relaxed without it, which lies 0.02 eV above the undistorted crystal. A lone swap's energy in this crystal may be very different, so nothing here counts as a value. A learned potential (PET-OMat) gave DFT its first guess."]}, "run_times": {"this_property": ["The learned potential PET-OMat, relaxations of a supercell with an antisite pair (72 atoms, 4 defect positions): 86 s on 16 vCPUs (AMD EPYC).", "r²SCAN relaxation in a fixed cell, 5 runs (72 atoms, 8 k-points): from 34 s (6 steps) to 95 s (10 steps) on 16 vCPUs (Intel Xeon), summing to 5.6 min.", "r²SCAN single point, 11 runs (72 atoms): from 32 s to 91 s (both of those: 8 k-points, spin-polarised) on 16 vCPUs (Intel Xeon), summing to 11 min.", "r²SCAN single point, 2 runs (9 atoms): 7 s (64 k-points) and 10 s (128 k-points) on 4 vCPUs (Intel Xeon).", "Together these used 4.9 vCPU-hours.", "Its runs, timed or not, include those on the perfect crystal."]}}